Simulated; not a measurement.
{"formula": "Cu(BF4)F", "space_group": "C2/c", "property": "relaxed structure and formation energy", "method": {"name": "r²SCAN+U (U = 3 eV on Cu)", "program": "dft", "known_error": "On oxides, oxysalts and halides of mono- and divalent Cu in our tests, each left out of the fit of its elements' energies, it missed measured formation enthalpies by 0.02 eV per atom on average. Its competing phases and elements may have used one too. Put on one zero, their energies agreed within 0.13 meV per atom in nine of ten, but about one magnetic run in fifty ended in another state."}, "notes": ["A learned potential took the relaxation's first steps, and DFT finished it. No distortion of lower symmetry was looked for, except any that an order of spins or orbitals brings, so the crystal may be unstable against one.", "The hull is built from a list of measured and predicted phases of these elements, in the same method. Most of those were relaxed by a learned potential and then loosely by DFT, which in a few left the potential's cell as it was.", "The energies of the metals with a U, and of O₂, F₂ and Cl₂, each have a shift that is fitted to measured formation enthalpies.", "A label such as F1 counts that element's sites, in the structure's order.", "The formation energy is relative to Cu's fitted energy, α-rhombohedral B and F₂'s fitted energy.", "In our tests on five chlorides and bromides, the gap in r²SCAN with a U was up to 1.5 eV too narrow. We have tested no fluoride, whose gap may be several eV too narrow.", "r²SCAN+U can choose the wrong magnetic order, or give one to a crystal that really has none."], "caution": "Some of these results are doubtful; see the notes after them.", "structure": {"cell": {"a": 6.851, "b": 8.025, "c": 6.832, "beta": 115.12}, "sites": [["Cu", "4a", 0, 0, 0], ["B", "4e", 0, 0.3356, 0.25], ["F", "4e", 0, 0.9122, 0.25], ["F", "8f", 0.0909, 0.2331, 0.1426], ["F", "8f", 0.1609, 0.4345, 0.4006]], "relaxed_in": "r²SCAN+U (U = 3 eV on Cu)", "before_relaxation": {"source": "a calculated one from the Alexandria database", "space_group": "C2/c", "cell": {"a": 7.244, "b": 7.955, "c": 6.875, "beta": 114.4}, "sites": [["Cu", "4a", 0, 0, 0], ["B", "4e", 0, 0.3366, 0.25], ["F", "4e", 0, 0.9057, 0.25], ["F", "8f", 0.086, 0.229, 0.1394], ["F", "8f", 0.1544, 0.4338, 0.3973]]}}, "values": {"formation_energy_eV_per_atom": -2.567, "energy_above_hull_meV_per_atom": 0, "band_gap_eV": 3.47, "gap_is_direct": true, "least_direct_gap_eV": 3.47, "density_g_per_cm3": 3.31, "volume_Å3_per_atom": 12.15, "magnetic_order": "antiferromagnetic", "kind_of_order_is_decided_in_this_method": true, "net_moment_μB_per_formula_unit": 0.0, "dimensions_of_bonding": 3, "is_polar": false, "nearest_neighbours_Å": {"B–F": 1.39, "Cu–F": 1.85}, "neighbours": {"Cu": "6 F (2 at 1.85, 2 at 2.08 and 2 at 2.19 Å, the nearest two 180° apart) [CuF₆ octahedron, uneven bonds]", "B": "4 F (2 at 1.39 and 2 at 1.41 Å)", "F1": "2 Cu at 1.85 Å (135° apart)", "F2": "1 B at 1.41 Å and 1 Cu at 2.08 Å (B–F–Cu 131°)", "F3": "1 B at 1.39 Å and 1 Cu at 2.19 Å (B–F–Cu 140°)"}, "shortest_distances_of_other_pairs_Å": {"Cu–Cu": 3.42}, "lowest_mixture_of_other_formulas": [{"formula": "BF3", "space_group": "P2_1/c", "share_of_atoms": 0.571, "formation_energy_eV_per_atom": -3.014, "structure_is_from": "the Materials Project"}, {"formula": "CuF2", "space_group": "P2_1/c", "share_of_atoms": 0.429, "formation_energy_eV_per_atom": -1.878, "structure_is_from": "the Materials Project"}], "energy_above_that_mixture_meV_per_atom": -40}, "notes_on_the_results": {"notes": ["Learned potentials relaxed some other structures of this formula and put them higher, and DFT didn't calculate them, so one may still be lower.", "Occupations of the d shells' natural orbitals, out of 1 for each spin, with U = 3 eV on Cu: Cu, majority 1.00, 0.99 × 3, 0.98 and minority 1.00 × 2, 0.99 × 2, 0.19.", "The electrons with a U may settle in several states, and this is the lowest that a search found in this cell.", "The band gap is direct, at a point near k = (0.34, 0.33, −0.55). The valence bands are as high at the zone-boundary point k = (0.5, 0.5, 0), to within 0.01 eV. The conduction bands are as low at the zone-boundary point k = (0.5, 0.5, −0.5), to within 0.01 eV. Here k is in the reciprocal axes of the conventional cell."]}, "run_times": {"relaxation_and_ground_state": ["The learned potential PET-MAD, first guess at the structure, which DFT may not use (14 atoms): 19 s on 4 vCPUs (AMD EPYC).", "r²SCAN+U single point, 11 runs (14 atoms): from 8 s (63 k-points, light settings) to 20 s (72 k-points, spin-polarised, light settings) on 4 vCPUs (AMD EPYC), summing to 2.9 min.", "r²SCAN+U single point, 9 runs (spin-polarised): from 9 s (28 atoms, 36 k-points, light settings) to 27 s (14 atoms, 245 k-points) on 16 vCPUs (AMD EPYC), summing to 2.0 min.", "r²SCAN+U search for the lowest filling of the orbitals, 2 runs (14 atoms, 18 k-points, spin-polarised, light settings): 14 to 33 s each on 4 vCPUs (AMD EPYC).", "r²SCAN+U relaxation (14 atoms, 63 k-points, spin-polarised, 7 steps): 14 s on 16 vCPUs (AMD EPYC).", "r²SCAN+U single point with band energies, 2 runs (14 atoms, 245 k-points, spin-polarised): 24 s (bands at 233 k-points) and 25 s (bands at 133 k-points) on 16 vCPUs (AMD EPYC).", "Together these used 65 vCPU-minutes."]}}